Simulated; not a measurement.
{"formula": "Ba3Dy4O9", "space_group": "R32", "property": "shifts of the vibrations at Γ with pressure", "method": {"name": "harmonic modes at Γ, from force constants by perturbation theory in r²SCAN, in cells with 2% less and more volume, with the shape and atoms relaxed", "program": "Our DFT code, with our own scripts for the modes and their slopes", "known_error": "In our tests on 14 insulators without moments, half of 62 measured slopes, all under 10 cm⁻¹ per GPa, were met within 0.4, and nine in ten within 1.1."}, "notes": ["A Grüneisen parameter is −d ln ν/d ln V, and a slope is that times the frequency over the bulk modulus, both at zero pressure and 0 K.", "Under 50 cm⁻¹ neither a Grüneisen parameter nor a slope counts as a value, since a small error in the forces can change them much.", "In our tests, two codes' Grüneisen parameters differed by up to 0.15 for lines above 170 cm⁻¹, and mostly by up to 0.4 for those from 90 to 150, and none under 90 was compared. For a line near 90 cm⁻¹ that pressure softens fast, they were −5.9 and −4.4.", "Polar modes are taken at their transverse frequencies.", "Wavevectors q are in the reciprocal axes of the conventional cell.", "Our tests of these vibrations against measurement had no crystal with a partly filled 4f shell in the core.", "The remaining notes are on the crystal's structure and ground state.", "A measured crystal that otherwise matches it is reported with a distortion to a lower symmetry, which the calculated one lacks.", "Dy is calculated as trivalent, with its 4f electrons held in the core, so their moment and levels are left out. Its PAW file is pslibrary's, regenerated with an added f projector that was set by agreement with VASP.", "The gap in r²SCAN is usually too narrow, but the 4f levels that are left out, above all Pr's and Tb's, can really lie inside a wide gap, and make the real one narrower still."], "caution": "Some of these results are doubtful; see the notes after them.", "structure": {"cell": {"a": 6.094, "c": 25.412}, "sites": [["Ba", "3a", 0, 0, 0], ["Ba", "6c", 0, 0, 0.4171], ["Dy", "6c", 0, 0, 0.1565], ["Dy", "6c", 0, 0, 0.2819], ["O", "9d", 0.5647, 0, 0], ["O", "18f", 0.0138, 0.4445, 0.4439]], "relaxed_in": "r²SCAN", "starting_structure": "a measured one from the Crystallography Open Database"}, "values": {"highest_mode_slope_cm-1_per_GPa": 8.0, "highest_mode_gruneisen_parameter": 1.34, "least_gruneisen_parameter_of_modes_from_50_cm-1": 0.44, "modes": [{"frequency_cm-1": 14, "symmetry": "A2", "allowed_in": "infrared", "gruneisen_parameter": null, "slope_cm-1_per_GPa": null, "kinetic_energy_and_motion": "Ba 84%"}, {"frequency_cm-1": 75, "symmetry": "E", "allowed_in": "Raman and infrared", "gruneisen_parameter": 2.0, "slope_cm-1_per_GPa": 1.4, "kinetic_energy_and_motion": "Ba 41%, Dy 36%, O 23%"}, {"frequency_cm-1": 79, "symmetry": "E", "allowed_in": "Raman and infrared", "gruneisen_parameter": 2.6, "slope_cm-1_per_GPa": 1.8, "kinetic_energy_and_motion": "Ba 78%, Dy 20%"}, {"frequency_cm-1": 103, "symmetry": "A1", "allowed_in": "Raman", "gruneisen_parameter": 1.9, "slope_cm-1_per_GPa": 1.7, "kinetic_energy_and_motion": "Ba 74%, Dy 25%"}, {"frequency_cm-1": 106, "symmetry": "E", "allowed_in": "Raman and infrared", "gruneisen_parameter": 3.0, "slope_cm-1_per_GPa": 2.8, "kinetic_energy_and_motion": "Ba 82%"}, {"frequency_cm-1": 111, "symmetry": "A2", "allowed_in": "infrared", "gruneisen_parameter": 0.5, "slope_cm-1_per_GPa": 0.5, "kinetic_energy_and_motion": "Ba 65%, O 20%, Dy 15%"}, {"frequency_cm-1": 130, "symmetry": "A1", "allowed_in": "Raman", "gruneisen_parameter": 1.5, "slope_cm-1_per_GPa": 1.7, "kinetic_energy_and_motion": "Dy 85%"}, {"frequency_cm-1": 133, "symmetry": "E", "allowed_in": "Raman and infrared", "gruneisen_parameter": 2.0, "slope_cm-1_per_GPa": 2.4, "kinetic_energy_and_motion": "Dy 59%, Ba 31%"}, {"frequency_cm-1": 134, "symmetry": "A2", "allowed_in": "infrared", "gruneisen_parameter": 3.7, "slope_cm-1_per_GPa": 4.4, "kinetic_energy_and_motion": "O 79%"}, {"frequency_cm-1": 139, "symmetry": "E", "allowed_in": "Raman and infrared", "gruneisen_parameter": 2.5, "slope_cm-1_per_GPa": 3.1, "kinetic_energy_and_motion": "Dy 52%, O 26%, Ba 22%"}, {"frequency_cm-1": 161, "symmetry": "E", "allowed_in": "Raman and infrared", "gruneisen_parameter": 1.8, "slope_cm-1_per_GPa": 2.5, "kinetic_energy_and_motion": "O 75%, Dy 20%"}, {"frequency_cm-1": 189, "symmetry": "E", "allowed_in": "Raman and infrared", "gruneisen_parameter": 0.94, "slope_cm-1_per_GPa": 1.6, "kinetic_energy_and_motion": "Dy 91%"}, {"frequency_cm-1": 190, "symmetry": "A2", "allowed_in": "infrared", "gruneisen_parameter": 1.19, "slope_cm-1_per_GPa": 2.0, "kinetic_energy_and_motion": "Dy 91%"}, {"frequency_cm-1": 191, "symmetry": "A1", "allowed_in": "Raman", "gruneisen_parameter": 0.85, "slope_cm-1_per_GPa": 1.4, "kinetic_energy_and_motion": "Dy 73%"}, {"frequency_cm-1": 196, "symmetry": "A1", "allowed_in": "Raman", "gruneisen_parameter": 2.28, "slope_cm-1_per_GPa": 4.0, "kinetic_energy_and_motion": "O 94%"}, {"frequency_cm-1": 202, "symmetry": "E", "allowed_in": "Raman and infrared", "gruneisen_parameter": 0.44, "slope_cm-1_per_GPa": 0.8, "kinetic_energy_and_motion": "O 75%, Dy 22%"}, {"frequency_cm-1": 217, "symmetry": "E", "allowed_in": "Raman and infrared", "gruneisen_parameter": 1.1, "slope_cm-1_per_GPa": 2.1, "kinetic_energy_and_motion": "O 85%"}, {"frequency_cm-1": 239, "symmetry": "A2", "allowed_in": "infrared", "gruneisen_parameter": 1.48, "slope_cm-1_per_GPa": 3.1, "kinetic_energy_and_motion": "O 80%, Dy 18%; stretches Dy–O"}, {"frequency_cm-1": 241, "symmetry": "A1", "allowed_in": "Raman", "gruneisen_parameter": 2.01, "slope_cm-1_per_GPa": 4.3, "kinetic_energy_and_motion": "O 92%"}, {"frequency_cm-1": 274, "symmetry": "E", "allowed_in": "Raman and infrared", "gruneisen_parameter": 0.94, "slope_cm-1_per_GPa": 2.3, "kinetic_energy_and_motion": "O 89%"}, {"frequency_cm-1": 319, "symmetry": "E", "allowed_in": "Raman and infrared", "gruneisen_parameter": 0.74, "slope_cm-1_per_GPa": 2.1, "kinetic_energy_and_motion": "O 97%"}, {"frequency_cm-1": 331, "symmetry": "E", "allowed_in": "Raman and infrared", "gruneisen_parameter": 0.94, "slope_cm-1_per_GPa": 2.7, "kinetic_energy_and_motion": "O 99%"}, {"frequency_cm-1": 386, "symmetry": "A1", "allowed_in": "Raman", "gruneisen_parameter": 0.82, "slope_cm-1_per_GPa": 2.8, "kinetic_energy_and_motion": "O 98%; stretches Dy–O"}, {"frequency_cm-1": 390, "symmetry": "A2", "allowed_in": "infrared", "gruneisen_parameter": 0.48, "slope_cm-1_per_GPa": 1.7, "kinetic_energy_and_motion": "O 93%"}, {"frequency_cm-1": 438, "symmetry": "E", "allowed_in": "Raman and infrared", "gruneisen_parameter": 1.99, "slope_cm-1_per_GPa": 7.7, "kinetic_energy_and_motion": "O 97%; stretches Dy–O"}, {"frequency_cm-1": 487, "symmetry": "E", "allowed_in": "Raman and infrared", "gruneisen_parameter": 1.67, "slope_cm-1_per_GPa": 7.2, "kinetic_energy_and_motion": "O 99%; stretches Dy–O"}, {"frequency_cm-1": 499, "symmetry": "E", "allowed_in": "Raman and infrared", "gruneisen_parameter": 2.22, "slope_cm-1_per_GPa": 9.8, "kinetic_energy_and_motion": "O 99%; stretches Dy–O"}, {"frequency_cm-1": 545, "symmetry": "A2", "allowed_in": "infrared", "gruneisen_parameter": 1.47, "slope_cm-1_per_GPa": 7.1, "kinetic_energy_and_motion": "O 99%; stretches Dy–O"}, {"frequency_cm-1": 612, "symmetry": "A1", "allowed_in": "Raman", "gruneisen_parameter": 1.14, "slope_cm-1_per_GPa": 6.2, "kinetic_energy_and_motion": "O 98%; stretches Dy–O"}, {"frequency_cm-1": 671, "symmetry": "A2", "allowed_in": "infrared", "gruneisen_parameter": 1.34, "slope_cm-1_per_GPa": 8.0, "kinetic_energy_and_motion": "O 99%; stretches Dy–O"}], "bulk_modulus_GPa": 113, "percent_change_of_axes_for_1_percent_of_volume": {"a": 0.32, "c": 0.35}}, "ground_state": {"method": "r²SCAN", "program": "our DFT code", "energy_above_hull_meV_per_atom": 21, "magnetic_order_without_4f_moments": "none"}, "notes_on_the_results": {"notes": ["The line at 14 cm⁻¹ moves too unevenly on the two sides to have a single slope. Squeezing and stretching give Grüneisen parameters of 35.63 and 2.07. Any other figure for such a line is the mean of the two sides', and counts as no value.", "The lowest frequency is too near zero to tell whether the crystal would distort, since for such a vibration a real one under 20 cm⁻¹ can't be told from an imaginary one.", "Its harmonic spectrum, by frozen waves, has a mode of 16i cm⁻¹ at q = (0, 1/2, 1), so the crystal may distort at 0 K, and all of this is for the undistorted structure.", "The remaining notes are on the crystal's structure and ground state.", "The crystal's relaxation began in space group R3 with 16 atoms in the primitive cell, and ended within 0.03 Å of the higher symmetry of space group R32."]}, "run_times": {"this_property": ["Our DFT code, r²SCAN relaxation in a fixed cell, 5 runs (16 atoms, 196 k-points): from 16 s (1 step) to 44 s (5 steps) on 16 vCPUs (AMD EPYC), summing to 2.4 min.", "Our DFT code, r²SCAN DFPT Γ-point phonons with their ground state, 3 runs (16 atoms, 32 k-points): 7.5 to 7.9 min each on 16 vCPUs (Intel Xeon), summing to 23 min.", "Together these used 6.8 vCPU-hours."]}}